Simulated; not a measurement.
{"material": "amorphous SiO₂/largely crystalline HfO₂ with an oxide layer of 50% Be and 50% Y", "family": "dipole layers between amorphous silica and largely crystalline hafnia", "design": {"dopant": "Be", "codopant": "Y", "share": 50}, "added_cations_1e14_per_cm2": {"Be": 3.63, "Y": 3.63}, "method": "Learned potentials made this structure. NEP89 quenched the two films, and PET-MAD relaxed them, and then, with every mass set to 25 u, melted the middle of the stack at 5000 K, held it at 3200 K for 4.5 ps, cooled it to 1400 K in 9 ps and then to 100 K, and relaxed it. r²SCAN at 500 eV (PAW, Γ point, dipole correction) then relaxed it for up to 12 steps, towards 0.12 eV/Å. Atoms tagged 0 stayed where the potentials put them, and those tagged 2 moved as one body. The undoped stacks' and crystalline oxides' values were calculated beforehand in the DFT code, with the same PAW files. A threshold shift is the vacuum step of a blank, which is the same stack with a layer of HfO₂, less this stack's.", "check_against_measurements": "This method missed its check: for six elements, differences between mean shifts were 0.32 V off, where 0.25 was allowed and predicting no change gives 0.44. That supports a large change's direction, and not its size. The other quantities are unchecked. No measured shift was compared for Be. Measured with Y alone, in other stacks: −0.14 V for 0.1 nm of its oxide, and −0.22 V for 0.7 nm (Zheng et al., IEEE Transactions on Electron Devices, 2022).", "limits": "There is no silicon channel, gate metal or fixed charge, and the layer was put at the interface by hand. The potentials have no explicit long-range electrostatics. PET-MAD's energies favour large dipoles more than r²SCAN's do, so it probably exaggerates differences between layers. The slab's free faces can set its gap. The melt's height is fixed by an assumed volume for each oxide, which the added thickness mostly repeats.", "note": "This is one small glass. Its step scatters from glass to glass by 0.6 to 1.2 V, depending on the layer, so only the mean of many is a prediction. A state's shares are as the DFT code divides it among the atoms, and another division would give other shares.", "zero_of_the_shifts": "The blank only adds HfO₂ to HfO₂, which should shift nothing, yet its vacuum step lies 0.26 ± 0.05 V from that of the stack with no layer, for an unknown cause. So the zero of these shifts is unsure by about that much, and those from the blank were mostly more negative than the measured ones. This layer's mean shift is negative from the blank and positive from the stack with no layer, so the calculation doesn't show which way it moves a threshold.", "threshold_shift_of_all_cells_V": {"mean": -0.148, "standard_error": 0.07, "cells": 128, "mean_from_the_stack_with_no_layer": 0.117}, "r2SCAN": {"vacuum_step_hafnia_less_silica_eV": 0.117, "slab_gap_eV": 4.011, "highest_filled_state_shares": {"O": 0.95, "Si": 0.0, "Hf": 0.04, "Y": 0.0, "Be": 0.0}, "lowest_empty_state_shares": {"O": 0.65, "Si": 0.23, "Hf": 0.07, "Y": 0.03, "Be": 0.03}, "threshold_shift_V": -1.972, "largest_force_left_eV_per_angstrom": 0.085, "dopants": {"Be": {"effective_coordination_number": 2.87, "oxygen_bond_angstrom": 1.545, "share_of_its_oxygens_on_Si": 0.67, "share_of_its_oxygens_on_Hf": 0.58}, "Y": {"effective_coordination_number": 6.0, "oxygen_bond_angstrom": 2.282, "share_of_its_oxygens_on_Si": 0.2, "share_of_its_oxygens_on_Hf": 0.85}}, "Si_O_Si_bridges": 42, "oxygens_on_one_Si": 12, "O_O_bonds": 0}, "structure_from_the_learned_potentials": {"cell_angstrom": [10.5, 10.5, 28.0], "elements": "O O O O O O O O O O Si O O Si O Si O Si Si Si O O Si O Si Si O O O O O O O O O Si Si Si Si O O O O Si Si Si Si O O O O O O Si O Si Si Si O Si Si O O O Si O O O O O O O Hf O O Hf O O O Hf Hf O Hf O Hf Hf Hf Hf O Hf O O Hf O O O Hf Hf Hf O O O O O O O O O O O O Hf Hf O Hf Hf O O O Hf O O Hf O O O O O Hf O O O O O O Hf O O Hf O O O O Hf O Y Be Be Be O O O O Y O Y O Be O O O Y", "tags": "000000101001100110010111001110000001011111110011010100101011101010111111111211222211112211212122112222211112221211221211111121212122122122112222111111111111111111", "positions_angstrom": [[5.554, 1.892, 6.01], [6.562, 4.452, 5.502], [10.26, 9.547, 7.448], [0.335, 1.472, 8.566], [4.855, 10.169, 7.375], [3.696, 0.195, 5.034], [9.761, 4.433, 11.294], [0.95, 10.071, 5.121], [2.115, 0.069, 11.853], [6.982, 8.707, 7.476], [5.445, 3.518, 6.305], [3.945, 5.437, 14.429], [3.313, 8.972, 10.076], [2.313, 3.588, 5.938], [0.058, 5.784, 7.713], [3.414, 7.526, 9.304], [2.957, 5.092, 12.211], [0.138, 5.9, 6.099], [1.889, 1.726, 8.17], [4.231, 8.994, 13.866], [4.656, 7.613, 8.28], [1.971, 7.242, 8.628], [2.972, 0.445, 15.949], [8.05, 3.716, 9.311], [2.177, 0.62, 5.494], [10.296, 10.442, 8.776], [7.257, 3.985, 11.784], [0.936, 4.408, 14.489], [8.859, 1.989, 11.164], [8.821, 9.131, 5.417], [3.919, 3.954, 5.847], [5.776, 3.847, 7.894], [0.394, 7.495, 5.749], [2.238, 0.575, 7.103], [6.264, 9.827, 5.234], [5.719, 10.168, 11.229], [7.304, 8.705, 5.862], [2.323, 10.213, 10.308], [0.831, 6.163, 9.075], [0.198, 6.407, 12.861], [8.909, 10.423, 9.585], [6.429, 5.64, 9.961], [5.044, 9.336, 12.486], [3.032, 4.862, 10.576], [7.601, 5.665, 5.945], [6.919, 4.729, 8.698], [8.698, 0.395, 11.137], [6.009, 4.551, 16.85], [7.612, 5.646, 7.567], [3.776, 6.265, 10.222], [9.173, 5.46, 5.498], [7.267, 10.43, 11.678], [2.057, 3.175, 7.486], [10.387, 9.056, 5.905], [0.935, 9.754, 9.683], [5.102, 0.3, 5.891], [6.861, 5.548, 11.544], [5.566, 8.991, 8.24], [1.612, 4.909, 9.785], [0.801, 0.414, 12.758], [8.504, 3.492, 10.863], [7.103, 7.134, 5.408], [5.724, 5.871, 12.637], [1.957, 2.213, 5.072], [9.778, 6.049, 11.583], [1.336, 4.87, 5.588], [5.875, 9.379, 9.789], [8.197, 6.467, 11.817], [3.825, 3.516, 10.337], [10.316, 6.746, 10.199], [2.755, 1.207, 9.532], [4.893, 1.012, 10.984], [4.868, 3.07, 17.689], [9.916, 1.738, 17.315], [8.195, 4.523, 18.576], [1.313, 7.255, 21.433], [10.386, 9.684, 17.161], [1.184, 4.488, 19.024], [8.313, 5.89, 22.909], [10.063, 4.59, 22.538], [4.815, 2.006, 21.436], [4.815, 5.887, 22.906], [9.882, 5.668, 18.808], [6.582, 1.98, 17.365], [1.147, 3.097, 17.544], [8.255, 8.683, 17.154], [6.561, 9.839, 22.535], [6.566, 4.594, 22.536], [10.217, 4.456, 16.974], [6.639, 0.517, 18.795], [6.562, 8.366, 21.144], [1.201, 6.989, 19.272], [1.312, 2.004, 21.438], [9.908, 7.107, 17.249], [1.312, 8.695, 22.959], [8.311, 0.637, 22.913], [2.075, 5.947, 13.912], [10.06, 0.424, 18.887], [10.061, 9.841, 22.536], [3.064, 3.116, 21.152], [10.063, 3.116, 21.15], [8.31, 8.696, 22.956], [4.816, 3.446, 22.963], [2.803, 9.58, 16.892], [8.265, 6.953, 19.332], [4.86, 6.984, 19.22], [2.993, 3.921, 17.321], [4.81, 0.637, 22.908], [10.063, 8.366, 21.146], [3.063, 8.368, 21.146], [1.603, 1.33, 15.937], [8.312, 7.254, 21.431], [3.034, 5.543, 18.834], [8.415, 9.715, 18.861], [4.812, 7.255, 21.432], [3.064, 4.59, 22.538], [1.386, 1.777, 19.125], [1.314, 5.886, 22.907], [4.754, 9.765, 19.037], [6.562, 5.763, 18.762], [0.828, 9.953, 14.128], [2.841, 8.134, 13.513], [1.287, 8.175, 17.63], [2.939, 6.926, 17.373], [8.314, 3.447, 22.963], [8.348, 1.633, 19.397], [10.06, 5.838, 20.951], [6.534, 9.718, 17.229], [8.313, 2.004, 21.438], [4.826, 4.49, 19.117], [1.312, 3.444, 22.966], [3.056, 0.588, 20.952], [6.783, 7.089, 17.069], [3.063, 5.839, 20.952], [10.059, 0.588, 20.953], [3.134, 0.312, 18.904], [4.813, 8.695, 22.959], [6.56, 0.589, 20.952], [10.062, 0.529, 15.562], [1.438, 9.656, 19.094], [1.31, 0.636, 22.91], [6.565, 5.839, 20.948], [6.566, 3.117, 21.149], [3.062, 9.842, 22.536], [4.786, 1.794, 19.329], [9.897, 5.896, 15.293], [0.237, 2.974, 14.127], [1.54, 8.57, 14.277], [4.005, 2.032, 10.376], [9.934, 10.374, 12.046], [8.597, 9.693, 15.457], [3.689, 10.424, 14.586], [7.991, 5.101, 15.074], [6.04, 6.019, 15.154], [5.064, 8.14, 14.964], [8.172, 3.352, 16.642], [9.498, 2.375, 14.909], [4.349, 5.309, 12.951], [1.176, 7.372, 15.198], [3.845, 1.298, 17.029], [0.83, 1.939, 13.164], [4.829, 8.334, 17.378]]}, "structure_after_r2SCAN": {"cell_angstrom": [10.5, 10.5, 28.0], "elements": "O O O O O O O O O O Si O O Si O Si O Si Si Si O O Si O Si Si O O O O O O O O O Si Si Si Si O O O O Si Si Si Si O O O O O O Si O Si Si Si O Si Si O O O Si O O O O O O O Hf O O Hf O O O Hf Hf O Hf O Hf Hf Hf Hf O Hf O O Hf O O O Hf Hf Hf O O O O O O O O O O O O Hf Hf O Hf Hf O O O Hf O O Hf O O O O O Hf O O O O O O Hf O O Hf O O O O Hf O Y Be Be Be O O O O Y O Y O Be O O O Y", "tags": "000000101001100110010111001110000001011111110011010100101011101010111111111211222211112211212122112222211112221211221211111121212122122122112222111111111111111111", "positions_angstrom": [[5.554, 1.892, 6.01], [6.562, 4.452, 5.502], [10.26, 9.547, 7.448], [0.335, 1.472, 8.566], [4.855, 10.169, 7.375], [3.696, 0.195, 5.034], [9.736, 4.428, 11.267], [0.95, 10.071, 5.121], [2.097, 0.092, 11.835], [6.982, 8.707, 7.476], [5.445, 3.518, 6.305], [3.869, 5.448, 14.397], [3.312, 8.984, 10.065], [2.313, 3.588, 5.938], [0.058, 5.784, 7.713], [3.408, 7.536, 9.301], [2.899, 5.076, 12.185], [0.138, 5.9, 6.099], [1.889, 1.726, 8.17], [4.126, 9.047, 13.787], [4.656, 7.613, 8.28], [1.964, 7.256, 8.624], [2.833, 0.517, 15.826], [8.044, 3.71, 9.295], [2.177, 0.62, 5.494], [10.296, 10.442, 8.776], [7.234, 3.97, 11.764], [0.846, 4.401, 14.442], [8.83, 1.974, 11.132], [8.821, 9.131, 5.417], [3.919, 3.954, 5.847], [5.776, 3.847, 7.894], [0.394, 7.495, 5.749], [2.238, 0.575, 7.103], [6.264, 9.827, 5.234], [5.704, 10.189, 11.21], [7.304, 8.705, 5.862], [2.32, 10.22, 10.301], [0.825, 6.175, 9.069], [0.151, 6.412, 12.811], [8.892, 10.42, 9.551], [6.403, 5.628, 9.946], [4.98, 9.365, 12.426], [3.015, 4.868, 10.559], [7.601, 5.665, 5.945], [6.919, 4.729, 8.698], [8.674, 0.381, 11.105], [5.88, 4.632, 16.748], [7.612, 5.646, 7.567], [3.756, 6.278, 10.222], [9.173, 5.46, 5.498], [7.256, 10.411, 11.668], [2.057, 3.175, 7.486], [10.387, 9.056, 5.905], [0.938, 9.753, 9.672], [5.102, 0.3, 5.891], [6.818, 5.528, 11.534], [5.566, 8.991, 8.24], [1.601, 4.916, 9.761], [0.762, 0.407, 12.722], [8.484, 3.482, 10.85], [7.103, 7.134, 5.408], [5.653, 5.846, 12.59], [1.957, 2.213, 5.072], [9.734, 6.045, 11.543], [1.336, 4.87, 5.588], [5.871, 9.397, 9.774], [8.155, 6.451, 11.781], [3.815, 3.531, 10.296], [10.288, 6.749, 10.172], [2.759, 1.21, 9.522], [4.921, 1.054, 10.942], [4.712, 3.157, 17.569], [9.77, 1.826, 17.19], [8.043, 4.616, 18.473], [1.154, 7.358, 21.308], [10.231, 9.774, 17.065], [1.026, 4.577, 18.912], [8.154, 5.993, 22.783], [9.904, 4.693, 22.412], [4.656, 2.109, 21.311], [4.656, 5.99, 22.78], [9.723, 5.766, 18.692], [6.422, 2.062, 17.242], [0.994, 3.202, 17.439], [8.111, 8.765, 17.06], [6.402, 9.942, 22.41], [6.407, 4.697, 22.41], [10.06, 4.548, 16.865], [6.484, 0.607, 18.67], [6.402, 8.47, 21.018], [1.036, 7.08, 19.148], [1.153, 2.108, 21.312], [9.761, 7.196, 17.114], [1.153, 8.798, 22.833], [8.152, 0.74, 22.787], [1.996, 5.926, 13.896], [9.899, 0.525, 18.772], [9.902, 9.944, 22.411], [2.905, 3.219, 21.026], [9.904, 3.22, 21.024], [8.151, 8.799, 22.83], [4.657, 3.55, 22.837], [2.648, 9.655, 16.757], [8.115, 7.06, 19.194], [4.71, 7.073, 19.089], [2.836, 4.01, 17.207], [4.65, 0.74, 22.782], [9.904, 8.469, 21.02], [2.904, 8.471, 21.02], [1.461, 1.392, 15.808], [8.153, 7.358, 21.305], [2.889, 5.628, 18.724], [8.262, 9.814, 18.751], [4.653, 7.358, 21.306], [2.905, 4.693, 22.413], [1.236, 1.87, 18.999], [1.155, 5.989, 22.781], [4.589, 9.863, 18.908], [6.407, 5.849, 18.654], [0.756, 9.945, 14.076], [2.759, 8.171, 13.413], [1.136, 8.263, 17.522], [2.792, 7.014, 17.273], [8.155, 3.55, 22.837], [8.196, 1.738, 19.256], [9.901, 5.941, 20.825], [6.395, 9.804, 17.115], [8.154, 2.107, 21.312], [4.677, 4.574, 19.002], [1.153, 3.547, 22.84], [2.896, 0.692, 20.826], [6.638, 7.176, 16.968], [2.904, 5.942, 20.826], [9.9, 0.691, 20.827], [2.974, 0.409, 18.789], [4.654, 8.798, 22.834], [6.401, 0.692, 20.826], [9.927, 0.6, 15.452], [1.299, 9.744, 18.98], [1.151, 0.739, 22.785], [6.406, 5.942, 20.823], [6.407, 3.22, 21.023], [2.902, 9.945, 22.411], [4.619, 1.895, 19.201], [9.774, 5.959, 15.187], [0.134, 2.99, 14.059], [1.468, 8.567, 14.193], [4.002, 2.049, 10.35], [9.919, 10.349, 11.982], [8.473, 9.752, 15.339], [3.582, 10.489, 14.473], [7.872, 5.181, 14.966], [5.94, 6.094, 15.09], [4.951, 8.203, 14.888], [8.024, 3.426, 16.544], [9.355, 2.442, 14.791], [4.273, 5.314, 12.932], [1.094, 7.389, 15.117], [3.706, 1.384, 16.888], [0.734, 1.932, 13.116], [4.684, 8.426, 17.265]]}, "run_times": ["melt and quench of 2 cells with the learned potential PET-MAD, 64 runs (162 atoms): 2,547 to 5,842 s each on 4 vCPUs (AMD EPYC, Intel Xeon).", "r²SCAN relaxation, 128 runs (162 atoms): 96 to 943 s each on 16 vCPUs (AMD EPYC, Intel Xeon).", "HSE06 single point, 4 runs (162 atoms): 410 to 901 s each on 16 vCPUs (AMD EPYC, Intel Xeon)."]}